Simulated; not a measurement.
{"formula": "Rb3KCu2P2", "space_group": "Pm", "property": "relaxed structure and formation energy", "method": {"name": "r²SCAN+rVV10", "program": "dft"}, "notes": ["The hull is built from a list of measured and predicted phases of these elements, in the same method. Most of those were relaxed by a learned potential and then loosely by DFT, which in a few left the potential's cell as it was.", "In our tests the cohesive energies of 22 transition metals missed by 0.4 eV per atom on average, and a compound carries its elements' errors in proportion.", "A label such as Rb1 counts that element's sites, in the structure's order.", "The formation energy is relative to bcc Rb, bcc K, fcc Cu and black P (measured enthalpies usually start from red P or else from white P, which lies higher).", "Our list of phases has no other structure of this formula, so none was compared.", "The gap in r²SCAN+rVV10 is typically 20 to 30% too narrow, by our tests."], "structure": {"cell": {"a": 6.143, "b": 5.835, "c": 6.492, "beta": 107.74}, "sites": [["Rb", "1a", 0, 0, 0], ["Rb", "1a", 0.3457, 0, 0.6717], ["Rb", "1b", 0.0758, 0.5, 0.3632], ["K", "1b", 0.7339, 0.5, 0.6878], ["Cu", "2c", 0.5391, 0.2488, 0.1859], ["P", "1a", 0.757, 0, 0.4182], ["P", "1b", 0.33, 0.5, 0.95]], "relaxed_in": "r²SCAN+rVV10", "before_relaxation": {"source": "a calculated one from the Open Quantum Materials Database", "space_group": "Pm", "cell": {"a": 6.332, "b": 5.934, "c": 6.362, "beta": 107.44}, "sites": [["Rb", "1a", 0, 0, 0], ["Rb", "1a", 0.3407, 0, 0.6629], ["Rb", "1b", 0.0523, 0.5, 0.3757], ["K", "1b", 0.7126, 0.5, 0.7103], ["Cu", "2c", 0.5273, 0.2504, 0.1898], ["P", "1a", 0.7518, 0, 0.4162], ["P", "1b", 0.3067, 0.5, 0.9593]]}}, "values": {"formation_energy_eV_per_atom": -0.402, "energy_above_hull_meV_per_atom": 3, "cohesive_energy_eV_per_atom": 2.75, "band_gap_eV": 1.27, "gap_is_direct": true, "least_direct_gap_eV": 1.27, "density_g_per_cm3": 3.63, "volume_Å3_per_atom": 27.7, "magnetic_order": "none", "dimensions_of_bonding": 3, "is_polar": true, "nearest_neighbours_Å": {"Cu–P": 2.22, "Rb–K": 3.4, "Rb–P": 3.41, "Rb–Rb": 3.44}, "neighbours": {"Rb1": "5 Rb at 3.44 to 4.23 Å, 4 P (1 at 3.47, 1 at 3.61 and 2 at 3.62 Å), 4 Cu (2 at 3.48 and 2 at 3.70 Å) and 2 K at 3.64 Å", "Rb2": "4 P (1 at 3.41, 2 at 3.45 and 1 at 3.49 Å), 5 Rb at 3.44 to 4.23 Å, 4 Cu (2 at 3.50 and 2 at 3.97 Å) and 2 K at 3.75 Å", "Rb3": "3 K (1 at 3.40, 1 at 3.95 and 1 at 4.25 Å), 4 Cu (2 at 3.47 and 2 at 3.68 Å), 4 P (1 at 3.49, 2 at 3.59 and 1 at 3.65 Å) and 4 Rb (2 at 3.64 and 2 at 3.69 Å)", "K": "7 Rb at 3.40 to 4.25 Å, 4 P (1 at 3.41, 2 at 3.43 and 1 at 3.54 Å) and 2 Cu at 3.44 Å [2 more Cu at 4.05 Å]", "Cu": "2 P at 2.22 Å (178° apart), 2 Cu at 2.90 and 2.93 Å, 1 K at 3.44 Å and 5 Rb at 3.47 to 3.70 Å", "P1 and P2": "2 Cu at 2.22 Å (82° apart), 6 Rb at 3.41 to 3.65 Å and 2 K at 3.41 to 3.54 Å"}, "lowest_mixture_of_other_formulas": [{"formula": "Rb2CuP", "space_group": "Cmcm", "share_of_atoms": 0.75, "formation_energy_eV_per_atom": -0.396, "structure_is_by_analogy": true}, {"formula": "K2CuP", "space_group": "Cmcm", "share_of_atoms": 0.25, "formation_energy_eV_per_atom": -0.432, "structure_is_from": "the Materials Project"}], "energy_above_that_mixture_meV_per_atom": 3}, "notes_on_the_results": {"notes": ["DFT reaches this structure both by itself and after a learned potential has taken the relaxation's first steps. No distortion of lower symmetry was looked for, except any that an order of spins or orbitals brings, so the crystal may be unstable against one.", "The relaxed crystal is itself among the listed phases, one from OQMD.", "No moments survive from a start with parallel spins.", "The band gap is direct, at Γ."], "on_the_method": {"known_error": "On compounds with a large volume per atom in our tests, it missed measured formation enthalpies by 0.06 eV per atom and volumes by 1.7% on average. Its competing phases and elements may have used any of our builds. Put on one zero, their energies agreed within 0.13 meV per atom in nine of ten, but about one magnetic run in fifty ended in another state."}}, "run_times": {"relaxation_and_ground_state": ["The learned potential PET-MAD, first guess at the structure, which DFT may not use (8 atoms): 16 s on 4 vCPUs (Intel Xeon).", "r²SCAN+rVV10 single point, 3 runs (8 atoms): from 25 s (36 k-points, spin-polarised) to 30 s (180 k-points) on 4 vCPUs (Intel Xeon), summing to 81 s.", "r²SCAN+rVV10 relaxation, 2 runs (8 atoms, 5 steps): 16 s (24 k-points) and 20 s (40 k-points) on 4 vCPUs (Intel Xeon).", "r²SCAN+rVV10 single point with band energies (8 atoms, 40 k-points, bands at 111 k-points): 6 s on 16 vCPUs (AMD EPYC).", "r²SCAN+rVV10 single point with band energies (8 atoms, 40 k-points, bands at 5 k-points): 14 s on 4 vCPUs (Intel Xeon).", "Together these used 11 vCPU-minutes."]}}